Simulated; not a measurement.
{"material": "amorphous C₈₆Si₁₄ at 2.737 g/cm³", "nominal_atomic_percent": {"C": 86.0, "Si": 14.0}, "how_its_cells_were_made": "Learned potentials (NEPs) cooled 6 melts of about 100 atoms (starting temperature 4300 to 4800 K) at 39 to 660 K/ps, at the stated density. Of several coolings of each, the amorphous one of lowest energy was annealed by the learned potential PET-MAD. The amorphous ones were 4 from NEP89. VASP, in r²SCAN+rVV10 without spin, then relaxed each glass's atoms at 0 K. Springs hindered gas molecules from forming while it was hot. The density is an input. So fast a quench leaves far more dangling bonds than a real film has, and the composition may really crystallise or unmix.", "cell": "Number 2 of 4. One cell's values scatter about the glass's.", "atoms_in_the_cell": {"C": 86, "Si": 14}, "structure": {"method": "A learned potential's quench, last relaxed in r²SCAN+rVV10 by our DFT code.", "cubic_cell_side_angstrom": 9.529, "positions_angstrom": {"C": [[5.25, 8.49, 7.52], [1.4, 8.81, 4.99], [3.01, 9.3, 2.16], [6.02, 0.08, 7.18], [5.92, 2.88, 2.96], [3.21, 0.28, 0.93], [2.88, 3.72, 3.28], [1.61, 9.52, 6.23], [6.09, 3.08, 0.32], [1.44, 9.17, 7.6], [8.07, 6.97, 5.86], [7.77, 2.2, 6.83], [8.21, 9.37, 5.33], [4.68, 9.09, 5.38], [5.58, 0.11, 0.67], [7.89, 3.19, 4.69], [5.07, 5.76, 0.56], [0.91, 6.07, 1.82], [0.24, 4.7, 5.54], [5.45, 1.95, 3.82], [0.65, 8.73, 1.78], [8.94, 2.15, 4.35], [0.77, 8.11, 8.49], [1.0, 1.42, 0.51], [8.43, 2.48, 0.93], [4.61, 4.57, 1.53], [3.82, 6.08, 7.69], [4.14, 1.37, 3.73], [4.89, 3.46, 7.48], [1.69, 9.29, 2.63], [5.09, 2.78, 8.7], [8.93, 0.08, 1.76], [7.91, 5.58, 1.48], [3.79, 3.14, 6.61], [5.24, 7.74, 8.73], [5.38, 3.42, 1.61], [7.46, 5.57, 5.62], [9.17, 6.25, 0.87], [2.24, 0.43, 8.37], [8.7, 1.9, 7.64], [3.13, 1.43, 8.03], [5.48, 8.17, 0.5], [2.95, 2.02, 6.79], [7.81, 7.58, 7.17], [7.58, 5.31, 8.15], [7.06, 3.7, 3.47], [8.45, 4.47, 5.3], [1.95, 0.31, 0.22], [9.38, 1.37, 1.24], [7.93, 9.21, 0.7], [2.53, 4.27, 4.69], [4.19, 9.37, 4.08], [5.3, 7.06, 1.48], [5.68, 4.39, 6.71], [4.66, 6.43, 8.75], [8.01, 8.08, 4.89], [7.63, 6.83, 8.27], [7.12, 2.03, 0.59], [1.21, 4.18, 9.19], [1.29, 7.36, 4.72], [5.01, 4.64, 5.44], [1.52, 0.16, 3.97], [0.73, 2.51, 4.57], [3.78, 3.98, 5.48], [1.39, 8.44, 0.41], [8.1, 8.0, 3.43], [0.94, 6.67, 7.86], [3.72, 6.07, 3.22], [6.89, 5.01, 6.89], [3.8, 4.79, 2.7], [3.78, 6.83, 6.42], [6.0, 1.65, 5.16], [6.85, 0.65, 0.6], [1.88, 1.55, 4.41], [4.03, 7.22, 2.36], [3.94, 8.61, 2.98], [7.05, 2.41, 5.68], [1.18, 3.76, 5.07], [8.46, 0.71, 4.19], [4.48, 8.05, 6.38], [5.53, 0.54, 5.91], [3.05, 2.18, 3.63], [4.19, 1.76, 8.93], [8.35, 9.45, 3.09], [2.17, 1.26, 5.9], [4.37, 0.79, 0.43]], "Si": [[2.41, 6.94, 1.02], [2.31, 5.59, 8.59], [6.88, 6.76, 2.56], [8.45, 3.92, 2.2], [8.62, 7.8, 9.42], [0.26, 2.65, 9.0], [6.22, 5.3, 4.23], [0.4, 6.47, 6.09], [0.36, 7.29, 3.07], [2.84, 6.24, 4.84], [9.39, 5.41, 8.75], [1.24, 4.22, 1.9], [7.87, 9.52, 7.15], [6.73, 4.9, 0.19]]}}, "density": {"method": "It's an input.", "g_per_cm3": 2.74}, "pressure": {"method": "The static pressure at that density, in r²SCAN+rVV10 by our DFT code.", "known_error": "It was within 1.5 GPa of VASP's in 19 films. It depends on the quench, and isn't a prediction of a deposited film's stress.", "gpa": 6.2}, "thermal_conductivity": {"method": "Calculated by the harmonic theory of Allen and Feldman, in r²SCAN+rVV10 without spin, by our plane-wave PAW DFT code. That relaxed the cell's atoms again at its volume, to 0.003 eV/Å, and found its force constants by perturbation theory, at 500 eV and the k-point (¼, ¼, ¼). They were interpolated to 4×4×4 wavevectors. The long-ranged forces of the Born charges are left out in this cell, where the filled and empty levels at that k-point, which may be a defect's, lie within 0.5 eV, and the levels there are smeared by 0.05 eV. A mode's diffusivity sums its couplings to the others by the heat flux, and we gave that sum's delta function a Gaussian's standard deviation of 2.4 meV, which is four spacings of the lower half of the modes. The modes have Bose–Einstein statistics, and the structure is frozen at every temperature. Anharmonicity, the long free paths of sound waves, any electrons' heat and a film's interfaces are left out.", "known_error": "It failed its check, and can read far too low. For 17 films of silicon nitride, silicon and carbon at room temperature, it gave a median 0.7 of the measured value, and 0.4 to 1.0 for eight in ten. It told them apart no better than one constant does. Hydrogenated silicon came out at a third of the measured value, and a bulk diamond-like carbon at under a tenth. Three carbon films read 0.8 to 1.5 at room temperature, and 0.4 to 0.9 at 100 K.", "cautions": ["Some of these results are doubtful; see the notes after them."], "at_300_k_w_per_m_k": 1.48, "along_x_y_and_z_at_300_k_w_per_m_k": [1.32, 1.6, 1.51], "by_temperature_w_per_m_k": {"100 K": 0.453, "150 K": 0.779, "200 K": 1.06, "250 K": 1.29, "300 K": 1.48, "400 K": 1.74, "500 K": 1.91, "600 K": 2.01}, "notes_on_the_results": {"cautions": ["In this cell, halving or doubling the Gaussian changes the value at 100 K by 25%."]}}, "notes_on_the_results": {"remarks": ["2 of the 6 melts ended with crystallites or stacked layers, and are left out."]}, "run_times": ["r²SCAN+rVV10 relaxation, perturbation theory and Allen–Feldman sums in our DFT code (100 atoms): 372 s on 16 vCPUs (AMD EPYC)."]}